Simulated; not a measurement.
{"formula": "TmTe", "space_group": "Fm-3m", "property": "the elastic constants, and the bulk, shear and Young's moduli, in a hybrid", "method": {"name": "small strains in a hybrid, starting from the crystal as relaxed in r²SCANh", "program": "dft", "run_in": "r²SCANh", "as_run": ["There are no elastic constants in r²SCANh. It has little or no gap there, and r²SCAN, which puts its 4f levels at the Fermi level, can't correct its stresses for the coarse k-mesh."], "in_general": "The crystal is strained slightly along each independent direction, in the hybrid that relaxed it and its own magnetic order. Each cell's atoms are relaxed on a coarse k-mesh, and r²SCAN's change of stress on a fine one corrects for that, except in a magnetic or correlated insulator, or where a strain nearly closes r²SCAN's gap. The moduli are Hill's means at 0 K. The DFT code relaxes the crystal and each strained cell's atoms, and gives the stresses. Our own scripts combine them and fit the constants.", "caveats": ["Its ground states have the 4f electrons of Tm in the valence, without multiplets, so a moment is a spin moment alone. The real Tm²⁺ ion also has a larger orbital moment."]}, "structure": {"cell": {"a": 6.328}, "sites": [["Tm", "4a", 0, 0, 0], ["Te", "4b", 0.5, 0.5, 0.5]], "relaxed_in": "r²SCANh", "starting_structure": "a measured one from the Crystallography Open Database"}, "values": {"bulk_modulus_in_GPa": null, "shear_modulus_in_GPa": null, "Young's_modulus_in_GPa": null}, "notes_on_the_results": {"notes": ["There are no elastic constants in r²SCANh. It has little or no gap there, and r²SCAN, which puts its 4f levels at the Fermi level, can't correct its stresses for the coarse k-mesh."], "on_the_method": {"caveats": ["Its ground state is ferrimagnetic by opposed spins, unequal in size or number, on sites that are all alike in the starting structure."]}}}